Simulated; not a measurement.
{"formula": "Ag2BiO3", "space_group": "Pnn2", "property": "electric field gradients and quadrupole couplings", "method": {"name": "r²SCAN", "program": "dft", "known_error": "In our tests on 74 crystals, 83 quadrupole couplings of various elements lay typically 10% from the measured ones, and within 25% four times in five, though small ones can be far off."}, "notes": ["The gradients are for atoms at rest. Vzz is the tensor's principal value of largest size. A coupling is the size of eQVzz/h, for the isotope's tabulated quadrupole moment Q (Stone, IAEA, INDC(NDS)-0833, 2021, and for Bi arXiv:2503.19488). A site's number counts its element's sites in the structure's order. The gradients are calculated with harder PAW data than usual, which can change the gradients at elements other than Bi by about a tenth.", "Spin–orbit coupling is left out, which can move the gradients at and beside Bi. In our tests it moved some heavy elements' by next to nothing, and Bi's in Bi₂Se₃ by over half.", "The remaining notes are on the crystal's structure and ground state.", "r²SCAN puts Cu's and Ag's filled d levels too high, so such a compound's gap is typically 0.8 to 1.5 eV too narrow, and can close."], "values": {"sites": {"Ag1": {"Vzz_1e21_V_per_m2": 19.3, "asymmetry": 0.26}, "Ag2": {"Vzz_1e21_V_per_m2": -19.1, "asymmetry": 0.28}, "Bi1": {"Vzz_1e21_V_per_m2": -1.23, "asymmetry": 0.71, "Vzz_axis": "at 55° to its shortest bond (to O)", "isotope": "209Bi", "quadrupole_coupling_size_MHz": 12.6, "highest_NQR_line_MHz": 2.01}, "Bi2": {"Vzz_1e21_V_per_m2": 13.2, "asymmetry": 0.29, "Vzz_axis": "towards a neighbouring O", "isotope": "209Bi", "quadrupole_coupling_size_MHz": 135, "highest_NQR_line_MHz": 22.3}, "O1": {"Vzz_1e21_V_per_m2": 10.5, "asymmetry": 0.68, "isotope": "17O", "quadrupole_coupling_size_MHz": 6.5, "highest_NQR_line_MHz": 1.81}, "O2": {"Vzz_1e21_V_per_m2": 5.3, "asymmetry": 0.57, "isotope": "17O", "quadrupole_coupling_size_MHz": 3.28, "highest_NQR_line_MHz": 0.932}, "O3": {"Vzz_1e21_V_per_m2": 5.57, "asymmetry": 0.63, "isotope": "17O", "quadrupole_coupling_size_MHz": 3.45, "highest_NQR_line_MHz": 0.969}}}, "structure": {"cell": {"a": 6.041, "b": 6.302, "c": 9.595}, "sites": [["Ag", "4c", 0.0278, 0.2532, 0], ["Ag", "4c", 0.2467, 0.0011, 0.2569], ["Bi", "2a", 0, 0, 0.6459], ["Bi", "2b", 0, 0.5, 0.3554], ["O", "4c", 0.1085, 0.7139, 0.5075], ["O", "4c", 0.1738, 0.6844, 0.1968], ["O", "4c", 0.1969, 0.8214, 0.8186]], "relaxed_in": "r²SCAN", "starting_structure": "a measured one from the Crystallography Open Database"}, "ground_state": {"method": "r²SCAN", "program": "dft", "energy_above_hull_meV_per_atom": 0, "magnetic_order": "none"}, "notes_on_the_results": {"notes": ["By Löwdin's projections, Bi1's p orbital along the axis of Vzz holds 0.54 electrons, and the two across it 0.54 each on average; Bi2's p orbital along the axis of Vzz holds 0.56 electrons, and the two across it 0.57 each on average. These counts move charge from anions to cations, so they compare only between sites with like neighbours, and to about 0.03 electron. In our tests an imbalance of under 0.2 electron followed the gradient poorly."]}, "run_times": {"this_property": ["r²SCAN single point with electric field gradients (24 atoms, 96 k-points, 800 eV cutoff): 3.7 min on 4 vCPUs (AMD EPYC).", "r²SCAN single point (24 atoms, 96 k-points): 94 s on 4 vCPUs (AMD EPYC).", "Together these used 21 vCPU-minutes."]}}